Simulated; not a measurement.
{"formula": "BaCoRhO6", "space_group": "P1", "property": "dielectric response", "method": {"name": "r²SCAN+U (U = 2.3 eV on Co) finite displacements for the vibrations and the Born charges, by forces and Berry phases, and HSE06 perturbation theory for the electronic permittivity, at 0 K, in its magnetic order", "program": "dft", "known_error": "In our tests of this method on magnetic insulators in which HSE06 gave a value, most of them with a U, the electronic permittivity was typically 5% from the measured one (12 crystals, whose mean errors reached 10%), and the static one typically 7% (15, many measured at room temperature, whose mean errors reached 21%), but no tested crystal had a moment on a 4d or 5d metal."}, "notes": ["Perturbation theory here doesn't take r²SCAN with spin, so the electronic permittivity is HSE06's, on the same structure.", "The indices and the reflectance, at normal incidence, hold well below the gap and above the vibrations, and the polarisability is by Clausius and Mossotti's relation. A single permittivity is a mean over directions, and the single index and the reflectance follow from the mean electronic permittivity. The principal indices are listed lowest first, and the birefringence is their spread.", "Tensors have x along a and y in the plane of a and b, and a Born tensor is that of the atom at its site's listed position, with a row for each direction of the field. An element's sites are numbered in the structure's order.", "The listed frequencies are harmonic, at Γ and transverse, with each degenerate set given once. Stability away from Γ wasn't calculated.", "The static permittivity is for a cell that keeps its shape, so it leaves out any part from a piezoelectric strain.", "The remaining notes are on the crystal's structure and ground state.", "The crystal's structure is within 0.1 Å of space group P312.", "r²SCAN+U can choose the wrong magnetic order, or give one to a crystal that really has none.", "With a U, an order of the d orbitals can distort a crystal far more than it really does."], "caution": "Some of these results are doubtful; see the notes after them.", "structure": {"cell": {"a": 4.994, "b": 5.038, "c": 5.786, "alpha": 89.84, "beta": 89.55, "gamma": 60.61}, "sites": [["Ba", "1a", 0, 0, 0], ["Co", "1a", 0.3301, 0.3272, 0.5013], ["Rh", "1a", 0.6652, 0.6685, 0.5013], ["O", "1a", 0.0071, 0.6154, 0.3177], ["O", "1a", 0.0115, 0.3771, 0.6843], ["O", "1a", 0.3742, 0.0157, 0.3205], ["O", "1a", 0.3749, 0.6124, 0.6815], ["O", "1a", 0.6132, 0.0041, 0.687], ["O", "1a", 0.6191, 0.3737, 0.323]], "relaxed_in": "r²SCAN+U (U = 2.3 eV on Co)", "starting_structure": "a calculated one from the Alexandria database"}, "values": {"static_permittivity": 18.6, "electronic_permittivity": 8.92, "ionic_permittivity": 9.67, "refractive_index": 2.99, "principal_refractive_indices": [2.054, 3.2, 3.507], "birefringence": 1.452, "reflectance_below_the_gap": 0.248, "electronic_polarisability_Å3_per_formula_unit": 22.0, "static_permittivity_tensor": [[21.7, -1.7, -0.3], [-1.7, 21.8, 0.7], [-0.3, 0.7, 12.2]], "electronic_permittivity_tensor": [[11.9, 0.8, -0.36], [0.8, 10.5, 0.47], [-0.36, 0.47, 4.28]], "born_charges_e": [{"site": "Ba", "mean": 3.08, "tensor": [[2.38, 0.17, -0.25], [0.23, 2.26, 0.39], [0, 0, 4.6]]}, {"site": "Co", "mean": 4.13, "tensor": [[5.63, -0.27, -0.7], [-0.84, 5.97, 0.55], [-0.06, 0.26, 0.78]]}, {"site": "Rh", "mean": 4.91, "tensor": [[5.44, -1.35, 0.43], [-0.96, 6.75, -0.71], [0.15, -0.08, 2.54]]}, {"site": "O1", "mean": -1.97, "tensor": [[-2.76, 0.55, 1.21], [1.77, -1.64, -0.17], [0.56, 0.35, -1.5]]}, {"site": "O2", "mean": -2.44, "tensor": [[-4.02, 1.95, -0.14], [1.01, -2.07, 0.87], [0.1, 0.57, -1.23]]}, {"site": "O3", "mean": -2.3, "tensor": [[-1.15, -0.87, -0.19], [0.11, -4.5, -0.24], [-0.57, 0.2, -1.26]]}, {"site": "O4", "mean": -1.53, "tensor": [[-1.93, -0.26, 0.88], [-1.13, -1.43, 0.37], [0.21, -0.43, -1.24]]}, {"site": "O5", "mean": -2.31, "tensor": [[-1.26, 1.07, -0.51], [-0.34, -4.22, -0.67], [-0.61, -0.41, -1.46]]}, {"site": "O6", "mean": -1.56, "tensor": [[-2.33, -0.98, -0.73], [0.17, -1.1, -0.39], [0.23, -0.46, -1.24]]}], "infrared_active_frequencies_cm-1": [88, 92, 108, 198, 212, 222, 264, 289, 298, 322, 355, 364, 463, 481, 489, 517, 521, 531, 554, 600, 607, 617, 635, 679], "permittivity_that_each_adds": [0.9, 0.88, 2.19, 0.4, 0.14, 0.05, 0.26, 0.0, 0.48, 0.07, 0.03, 0.01, 2.09, 0.28, 0.56, 0.23, 0.07, 0.38, 0.01, 0.26, 0.29, 0.07, 0.03, 0.0], "other_optical_frequencies_cm-1": [], "highest_polar_longitudinal_frequency_cm-1": 681}, "ground_state": {"method": "r²SCAN+U", "program": "dft", "energy_above_hull_meV_per_atom": 93, "magnetic_order": "antiferromagnetic"}, "notes_on_the_results": {"notes": ["For one entry of the Born tensor of the site Co, r²SCAN+U gives 5.63 e and HSE06 gives 7.86 e. So large a difference is rare in our runs, and either calculation's Born charges may be far off, as may any figure that rests on them.", "Of the 9.67 that the ions add to the mean permittivity, 2.19 comes from the vibration at 108 cm⁻¹ (kinetic energy 52% Ba and 36% O), 2.09 from that at 463 cm⁻¹ (76% O and 21% Co) and 0.90 from that at 88 cm⁻¹ (65% Ba, 14% Rh and 13% O). The polar vibrations' mean frequency, weighted by what each adds and taken over inverse squares, is 147 cm⁻¹.", "The lowest optical vibration's kinetic energy is 65% Ba, 14% Rh and 13% O, and the highest one's 100% O.", "Where the gap without exact exchange is narrow or closed, as it is here, HSE06's electronic permittivity can be far off.", "Whether it has a gap depends on its magnetic state, since it is a metal in at least one other that was tried.", "A comparison in PBEsol, with a U of 3.32 eV on Co and 3.5 eV on Rh, on the crystal relaxed again, gave no result. In PBEsol+U the least direct gap is only 0.26 eV, under our limit of 0.3 eV, below which the response to a field may not be converged. That relaxation, and any run in PBEsol with phonons or Berry phases, count in this record's times, but not in its values.", "The remaining notes are on the crystal's structure and ground state.", "The crystal's relaxation began in space group P312 with 9 atoms in the primitive cell, and didn't keep that symmetry.", "The crystal has moments on Rh, which has no U, and in our tests on such compounds the gap in r²SCAN+U was typically a third of HSE06's.", "The ground state leaves out spin–orbit coupling, which is strong on Rh, and can change or remove the moments, and with them the order and any gap."]}, "run_times": {"this_property": ["r²SCAN+U finite-difference Γ-point phonons with their ground state (18 atoms, 150 k-points, spin-polarised): 31 min on 16 vCPUs (Intel Xeon).", "r²SCAN+U single point with Berry-phase polarisation, 55 runs (18 atoms, 280 k-points, spin-polarised): 36 s to 6.6 min each on 16 vCPUs, summing to 1.8 h.", "HSE06 single point (18 atoms, 32 k-points, spin-polarised): 12 min on 16 vCPUs (Intel Xeon).", "HSE06 DFPT permittivity and Born charges with their ground state (18 atoms, 32 k-points, further k-points of its own for the field's response, spin-polarised): 16 min on 32 vCPUs (Intel Xeon).", "PBEsol+U single point, 14 runs (18 atoms, spin-polarised): from 15 s (24 k-points, light settings) to 65 s (36 k-points) on 4 vCPUs (Intel Xeon), summing to 8.7 min.", "PBEsol+U single point (18 atoms, 192 k-points, spin-polarised): 27 s on 16 vCPUs (AMD EPYC).", "PBEsol+U search for the lowest filling of the orbitals, 2 runs (18 atoms, 12 k-points, spin-polarised, light settings): 15 s to 2.5 min each on 4 vCPUs (Intel Xeon).", "PBEsol+U relaxation, 2 runs (18 atoms, spin-polarised): 27 s (150 k-points, 2 steps) and 37 s (72 k-points, 9 steps) on 16 vCPUs (AMD EPYC).", "PBEsol+U single point with band energies, 3 runs (18 atoms, 150 k-points, spin-polarised): from 21 s (bands at 15 k-points) to 66 s (bands at 251 k-points) on 16 vCPUs (AMD EPYC), summing to 1.9 min.", "Together these used 50 vCPU-hours."]}}